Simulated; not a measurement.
{"formula": "PbTe", "space_group": "Fm-3m", "property": "the gap, split-off energies, and Rashba and valley splittings of an insulator", "method": {"name": "a study of the band edges with spin–orbit coupling, starting from the crystal as relaxed in r²SCAN+rVV10", "program": "dft", "settings": {"functional": "r2SCAN"}, "run_in": "r²SCAN with spin–orbit coupling", "as_run": ["The DFT code calculated the crystal again in r²SCAN with spin–orbit coupling, self-consistently and with no atom moved."], "in_general": "The DFT code finds the band edges self-consistently with spin–orbit coupling, on the ground state's structure. A Rashba or other linear coefficient is half the slope at which the spins' branches part, from where time reversal joins them. In r²SCAN, split-off energies lie typically 5% under the measurements in Carrier and Wei (arXiv:cond-mat/0403409). One giant Rashba splitting matches Sakano's photoemission (arXiv:1205.3005). The gaps are too narrow. The DFT code gives the levels and spins. Our own scripts take their differences and slopes, and take the crystal field out of a split-off energy by Hopfield's model."}, "notes": ["The DFT code calculated the crystal again in r²SCAN with spin–orbit coupling, self-consistently and with no atom moved.", "The crystal has an inversion, which with time reversal keeps every level twofold, so no band's spins are split."], "values": {"band_gap_with_spin–orbit_coupling_in_r²SCAN_in_eV": 0.1, "split-off_energy_of_the_valence_edge_in_r²SCAN_in_eV": null, "spin_splitting_at_the_valence_edge_in_r²SCAN_in_meV": 0, "linear_coefficient_of_the_valence_edge's_spin_splitting_in_r²SCAN_in_eV_Å": 0, "share_of_Rashba's_pattern_in_the_valence_edge's_spins_in_r²SCAN_in_%": 0, "share_of_the_valence_edge's_spins_on_one_axis_in_r²SCAN_in_%": null, "overall_share_of_the_valence_edge's_spins_on_one_axis_in_r²SCAN_in_%": null, "split-off_energy_of_the_conduction_edge_in_r²SCAN_in_eV": null, "spin_splitting_at_the_conduction_edge_in_r²SCAN_in_meV": 0, "linear_coefficient_of_the_conduction_edge's_spin_splitting_in_r²SCAN_in_eV_Å": 0, "share_of_Rashba's_pattern_in_the_conduction_edge's_spins_in_r²SCAN_in_%": 0, "share_of_the_conduction_edge's_spins_on_one_axis_in_r²SCAN_in_%": null, "overall_share_of_the_conduction_edge's_spins_on_one_axis_in_r²SCAN_in_%": null, "valley_splitting_of_the_valence_edge_in_r²SCAN_in_meV": 0}, "structure": {"cell": {"a": 6.492}, "sites": [["Pb", "4a", 0, 0, 0], ["Te", "4b", 0.5, 0.5, 0.5]], "relaxed_in": "r²SCAN+rVV10", "starting_structure": "a measured one from the Crystallography Open Database"}, "notes_on_the_results": {"notes": ["Band gap with the coupling: 0.10 eV, direct, at L, against 1.05 eV without it.", "Without the coupling, the valence edge at L has three levels within 982 meV. With it, the second pair of levels there lies 844 meV lower than the first, and the third 1.43 eV lower. The closest fit to one threefold level has a split-off energy of 752 meV. That doesn't count as a value, since levels so far apart may be unrelated, and fit by chance.", "Without the coupling, the conduction edge at L has three levels within 401 meV. With it, the second pair of levels there lies 1.37 eV higher than the first, and the third 1.77 eV higher. The closest fit to one threefold level has a split-off energy of 1.53 eV. That doesn't count as a value, since levels so far apart may be unrelated, and fit by chance."]}, "run_times": {"this_calculation": ["r²SCAN single point, 2 runs (2 atoms): 1 s (5×5×5 k-mesh) and 2 s (8×8×8 k-mesh) on 4 vCPUs (Intel Xeon).", "r²SCAN single point with band energies, 2 runs (2 atoms, 5×5×5 k-mesh): 1 s (bands at 13 k-points) and 2 s (bands at 47 k-points) on 4 vCPUs (Intel Xeon).", "r²SCAN+SOC single point with band energies (2 atoms, 5×5×5 k-mesh, with a search for the band edges over many further k-points): 10 s on 4 vCPUs (Intel Xeon).", "Together these used 64 vCPU-seconds."]}}